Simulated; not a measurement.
{"formula": "Hf3MnRu4", "space_group": "P4/mmm", "property": "Mössbauer parameters", "of": {"nucleus": "99Ru"}, "method": {"name": "r²SCAN", "program": "dft", "known_error": "In our tests its isomer shifts missed 11 measured ones by 0.06 mm/s on average, of a range of 1.9."}, "notes": ["The parameters are for atoms at rest. Velocities are for the γ ray of 89.4 keV. The coupling is eQVzz, for the excited level's tabulated quadrupole moment Q of +231 mb (Stone, IAEA, INDC(NDS)-0833, 2021). A site's number counts its element's sites in the structure's order.", "The hyperfine field rests on the calculated magnetic order, leaves out its orbital and dipolar parts, which can be as large, and isn't given as a value. In our tests on two oxides, with parallel spins, it was 0.9 and 2.9 times the measured one.", "The isomer shift is against Ru metal, from the density at the nucleus by a straight line that is fitted to the measured shifts of 11 sites. Four of those are complex ions, which we calculated in salts of our own choice. We haven't compared this nucleus's calculated couplings with measured ones.", "Spin–orbit coupling is left out, which can move the gradients at and beside Hf. In our tests it moved some heavy elements' by next to nothing, and Bi's in Bi₂Se₃ by over half.", "The gradients are those of the magnetic state, whose order, uneven filling of the orbitals or slight distortion can give a site a gradient or an asymmetry that the structure's symmetry forbids.", "The remaining notes are on the crystal's structure and ground state.", "A non-collinear magnetic order, of which none was calculated, may be lower.", "r²SCAN can give a metal moments that are too large, or that the real one lacks, and can choose the wrong order."], "values": {"sites": {"Ru1": {"isomer_shift_mm_per_s": -0.09, "quadrupole_coupling_mm_per_s": 0.08, "Vzz_1e21_V_per_m2": 1.02, "asymmetry": 0.01, "Vzz_axis": "along c", "contact_hyperfine_field_T": null}, "Ru2": {"isomer_shift_mm_per_s": -0.19, "quadrupole_coupling_mm_per_s": -0.17, "Vzz_1e21_V_per_m2": -2.25, "asymmetry": 0.22, "Vzz_axis": "at 70° to its shortest bond (to Mn)", "contact_hyperfine_field_T": null}}, "mean_isomer_shift_mm_per_s": -0.14}, "structure": {"cell": {"a": 3.206, "c": 12.548}, "sites": [["Hf", "1a", 0, 0, 0], ["Hf", "2g", 0, 0, 0.2607], ["Mn", "1b", 0, 0, 0.5], ["Ru", "2h", 0.5, 0.5, 0.1277], ["Ru", "2h", 0.5, 0.5, 0.3829]], "relaxed_in": "r²SCAN", "starting_structure": "a calculated one from the Alexandria database"}, "ground_state": {"method": "r²SCAN", "program": "dft", "energy_above_hull_meV_per_atom": 27, "magnetic_order": "antiferromagnetic"}, "notes_on_the_results": {"notes": ["At Ru1, a coarser mesh of k-points changes the quadrupole coupling by 0.02 mm/s.", "At Ru1 the calculation gives a contact hyperfine field of size 2.0 T.", "At Ru2 the calculation gives a contact hyperfine field of size 7.1 T.", "By Löwdin's projections, Ru1's d orbitals hold 7.43 electrons, and dxy + dx²−y² − (dxz + dyz)/2 − dz² is +0.01, with z along the axis of Vzz; Ru2's d orbitals hold 7.51 electrons, and dxy + dx²−y² − (dxz + dyz)/2 − dz² is −0.06, with z along the axis of Vzz. These counts move charge from anions to cations, so they compare only between sites with like neighbours, and to about 0.03 electron. A positive imbalance makes Vzz more positive, but uneven p orbitals, which aren't counted, often outweigh it."]}, "run_times": {"this_property": ["r²SCAN single point with electric field gradients, 2 runs (32 atoms, spin-polarised): 69 s (120 k-points) and 93 s (192 k-points) on 16 vCPUs (AMD EPYC).", "r²SCAN single point (32 atoms, 168 k-points, spin-polarised): 2.5 min on 16 vCPUs (AMD EPYC).", "Together these used 83 vCPU-minutes."]}}